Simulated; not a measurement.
{"formula": "BaEr2S4", "space_group": "Pnma", "property": "band gap", "method": {"name": "HSE06, without phonons or spin–orbit coupling", "program": "our DFT code", "known_error": "In our tests on six semiconductors with 4f electrons in the core, HSE06's gap was narrower than the measured one, mostly an edge of absorption, by 0.35 eV on average and by up to 0.6."}, "notes": ["Real 4f levels can lie within the gap, and absorb light below it.", "The remaining notes are on the crystal's structure and ground state.", "Er is calculated as trivalent, with its 4f electrons held in the core, so their moment and levels are left out. Its PAW file is pslibrary's, regenerated with an added f projector that was set by agreement with VASP."], "structure": {"cell": {"a": 12.227, "b": 4.001, "c": 14.422}, "sites": [["Ba", "4c", 0.2416, 0.25, 0.1624], ["Er", "4c", 0.0656, 0.25, 0.3913], ["Er", "4c", 0.0792, 0.25, 0.8988], ["S", "4c", 0.0816, 0.25, 0.5763], ["S", "4c", 0.2934, 0.25, 0.8396], ["S", "4c", 0.3774, 0.25, 0.5235], ["S", "4c", 0.4765, 0.25, 0.2832]], "relaxed_in": "r²SCAN", "starting_structure": "a measured one from the Crystallography Open Database"}, "values": {"band_gap_eV": 2.63, "gap_type": "direct", "valence_top_at": "Γ", "conduction_bottom_at": "Γ", "least_direct_gap_eV": 2.63}, "ground_state": {"method": "r²SCAN", "program": "our DFT code", "energy_above_hull_meV_per_atom": 0, "band_gap_eV": 2.11, "magnetic_order_without_4f_moments": "none"}, "run_times": {"this_property": ["Our DFT code, HSE06 single point with band energies (28 atoms, 12 k-points, bands at 2 k-points): 3.4 min on 32 vCPUs (AMD EPYC)."]}}